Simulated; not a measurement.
{"formula": "Pt2BrCl", "space_group": "R3m", "property": "band gap", "method": {"name": "HSE06, without phonons or spin–orbit coupling, but for the values that name the coupling", "program": "dft", "known_error": "We have no test on such crystals, and in our tests on nine compounds of Pd, Pt or Ir without moments, none an oxide, fluoride or chloride, HSE06 missed the measured gap by 0.3 eV on average, either way."}, "notes": ["HSE06's band edges were sought on its k-mesh, at points where the ground state's bands lie at or near their edges, and where its own levels pointed to a narrower gap. So a place that symmetry doesn't fix is usually taken from those bands, and is only rough.", "The change that spin–orbit coupling makes to the gap is from HSE06 made self-consistent with it.", "Coordinates of k are in the reciprocal axes of the conventional cell."], "structure": {"cell": {"a": 3.637, "c": 21.743}, "sites": [["Pt", "3a", 0, 0, 0], ["Pt", "3a", 0, 0, 0.266], ["Br", "3a", 0, 0, 0.5312], ["Cl", "3a", 0, 0, 0.7282]], "relaxed_in": "r²SCAN+rVV10", "starting_structure": "a calculated one from the Alexandria database"}, "values": {"band_gap_eV": 1.48, "gap_type": "indirect", "valence_top_at": "zone-boundary point k = (0, 0, 1.5)", "conduction_bottom_at": "near k = (0.21, 0.21, 1.5)", "least_direct_gap_eV": 1.66, "least_direct_gap_at": "zone-boundary point k = (0, 0, 1.5)", "band_gap_with_spin_orbit_eV": 1.52, "least_direct_gap_with_spin_orbit_eV": 1.68}, "ground_state": {"method": "r²SCAN+rVV10", "program": "dft", "energy_above_hull_meV_per_atom": 3, "band_gap_eV": 1.09, "band_gap_with_spin_orbit_eV": 1.07, "magnetic_order": "none"}, "run_times": {"this_property": ["HSE06 single point with band energies, 2 runs (4 atoms, bands at 2 k-points): 10 s (49 k-points) and 33 s (256 k-points) on 16 vCPUs (Intel Xeon).", "HSE06+SOC single point with band energies (4 atoms, 49 k-points, bands at 2 k-points): 35 s on 16 vCPUs (AMD EPYC).", "Together these used 21 vCPU-minutes."]}}